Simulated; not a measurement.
{"formula": "SrPtCuAl5", "space_group": "Imm2", "property": "electric field gradients and quadrupole couplings", "method": {"name": "r²SCAN", "program": "dft", "known_error": "In our tests on 74 crystals, 83 quadrupole couplings of various elements lay typically 10% from the measured ones, and within 25% four times in five, though small ones can be far off."}, "notes": ["Spin–orbit coupling is left out, which can move the gradients at and beside Pt. In our tests it moved some heavy elements' by next to nothing, and Bi's in Bi₂Se₃ by over half."], "caution": "Some of these results are doubtful; see the notes after them.", "values": {"sites": null}, "structure": {"cell": {"a": 4.074, "b": 7.295, "c": 9.907}, "sites": [["Sr", "2a", 0, 0, 0], ["Pt", "2b", 0, 0.5, 0.2342], ["Cu", "2b", 0, 0.5, 0.7543], ["Al", "2b", 0, 0.5, 0.9909], ["Al", "4d", 0, 0.1861, 0.3422], ["Al", "4d", 0, 0.1887, 0.6547]], "relaxed_in": "r²SCAN", "starting_structure": "a calculated one from the Open Quantum Materials Database"}, "ground_state": {"method": "r²SCAN", "program": "dft", "energy_above_hull_meV_per_atom": 9, "magnetic_order": "none"}, "notes_on_the_results": {"notes": ["The gradients are for atoms at rest. Vzz is the tensor's principal value of largest size, in 10²¹ V/m², and η its asymmetry. A site's number counts its element's sites in the structure's order. None is given as a value, since a gradient at Pt didn't settle.", "The gradient at Pt didn't settle, since its Vzz of about +1.49 changes by 0.59 on a coarser mesh of k-points.", "Vzz at other sites: Sr +6.62, Cu −0.34, Al1 −4.49, Al2 −2.00, Al3 +2.03.", "At another element's site that isn't called unsure, a coarser mesh of k-points may change the gradient by up to a quarter, or by 0.04 × 10²¹ V/m² where it is small."]}, "run_times": {"this_property": ["r²SCAN single point with electric field gradients, 2 runs (8 atoms, 800 eV cutoff): 43 s (1,536 k-points) and 74 s (2,880 k-points) on 16 vCPUs (AMD EPYC)."]}}